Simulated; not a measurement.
{"series": "A free film of a compound in the phase polar orthorhombic (Pca2₁) with (110) faces, 5 layers of cations thick, at its crystal's own lattice, bare", "what_changes": "the compound", "about": "These values are gathered from the members' own records, and the series may have further members that aren't given here. A pair of members is compared in the methods that have both. The methods disagree on it if two put it in opposite orders, each by more than any stated margin, and it's otherwise too close to tell if one is within that margin. Signs are counted likewise. A percentage is null where the mean size is within the margin. Agreement between methods doesn't show that they're right.", "quantities": [{"quantity": "the mean surface energy of its two faces, in J/m²", "methods_and_checks": ["Single points, in VASP unless another code is named, on r²SCAN+rVV10 structures that the learned potential PET-MAD searched, at 0 K with static nuclei. One-shot HSE06 is HSE06's energy and levels on r²SCAN+rVV10's orbitals, without self-consistency. r²SCAN+rVV10's bare surface energies, as means over Wulff shapes, against 17 measured on oxides, nearly all by calorimetry on powders: 28% off on average (our mark is 25%), and 7 are too large in size; the changes between them are 79% off (mark 50%), and 37 of 49 go the right way. This missed our marks. The measurements disagree too: monoclinic ZrO2 has 3.45 J/m² by its heat of solution (Radha et al., 2009), and 1.93 by that of adsorbing water (Drazin and Castro, 2015). r²SCAN+rVV10's shifts of the outer atoms, against 18 from diffraction on TiO2, Al2O3, MgO and ZnO: 64% off on average (our mark is 40%), and 12 are too large in size; 16 of 18 have the right sign. This missed our marks. A search with twice the effort, from another seed, found a lower form, by over 0.02 J/m², in 0 of 40 bare films that keep their phase. The largest gain was 0.00 J/m², or 0% of their mean surface energy. The records give the forms so found, but a film with no such start may have missed as much."], "members": [{"member": "HfO2", "note": "Its cut leaves two unlike faces.", "r²SCAN+rVV10": 2.179, "r²SCAN": 1.926, "PBEsol": 1.798, "LDA": 2.024, "one-shot HSE06": 1.776, "HSE06": 1.769}, {"member": "ZrO2", "note": "Its cut leaves two unlike faces.", "r²SCAN+rVV10": 1.975, "r²SCAN": 1.743, "PBEsol": 1.637, "LDA": 1.865, "one-shot HSE06": 1.63, "HSE06": 1.628}, {"member": "Hf0.5Zr0.5O2", "note": "Its cut leaves two unlike faces.", "r²SCAN+rVV10": 2.078, "r²SCAN": 1.832, "PBEsol": 1.715, "LDA": 1.944, "one-shot HSE06": 1.693, "HSE06": 1.689}], "agreement": {"margin": 0.02, "all methods": {"on_each_member's_sign": {"agree": 3, "disagree": 0}, "on_each_pair's_order": {"agree": 3, "disagree": 0}}, "r²SCAN against r²SCAN+rVV10": {"on_each_member's_sign": {"agree": 3, "disagree": 0}, "on_each_pair's_order": {"agree": 3, "disagree": 0}, "mean_difference": -0.244, "mean_absolute_difference_as_percent_of_the_mean_size": 11.7, "mean_absolute_difference_in_changes_between_members_as_percent_of_their_mean_size": 10.3}, "PBEsol against r²SCAN+rVV10": {"on_each_member's_sign": {"agree": 3, "disagree": 0}, "on_each_pair's_order": {"agree": 3, "disagree": 0}, "mean_difference": -0.361, "mean_absolute_difference_as_percent_of_the_mean_size": 17.4, "mean_absolute_difference_in_changes_between_members_as_percent_of_their_mean_size": 21.1}, "LDA against r²SCAN+rVV10": {"on_each_member's_sign": {"agree": 3, "disagree": 0}, "on_each_pair's_order": {"agree": 3, "disagree": 0}, "mean_difference": -0.133, "mean_absolute_difference_as_percent_of_the_mean_size": 6.4, "mean_absolute_difference_in_changes_between_members_as_percent_of_their_mean_size": 22.1}, "one-shot HSE06 against r²SCAN+rVV10": {"on_each_member's_sign": {"agree": 3, "disagree": 0}, "on_each_pair's_order": {"agree": 3, "disagree": 0}, "mean_difference": -0.378, "mean_absolute_difference_as_percent_of_the_mean_size": 18.2, "mean_absolute_difference_in_changes_between_members_as_percent_of_their_mean_size": 28.4}, "HSE06 against r²SCAN+rVV10": {"on_each_member's_sign": {"agree": 3, "disagree": 0}, "on_each_pair's_order": {"agree": 3, "disagree": 0}, "mean_difference": -0.382, "mean_absolute_difference_as_percent_of_the_mean_size": 18.4, "mean_absolute_difference_in_changes_between_members_as_percent_of_their_mean_size": 30.9}}}, {"quantity": "the film's energy over the compound's usual crystal, in meV per cation", "methods_and_checks": ["Single points, in VASP unless another code is named, on r²SCAN+rVV10 structures that the learned potential PET-MAD searched, at 0 K with static nuclei. One-shot HSE06 is HSE06's energy and levels on r²SCAN+rVV10's orbitals, without self-consistency. r²SCAN+rVV10's bare surface energies, as means over Wulff shapes, against 17 measured on oxides, nearly all by calorimetry on powders: 28% off on average (our mark is 25%), and 7 are too large in size; the changes between them are 79% off (mark 50%), and 37 of 49 go the right way. This missed our marks. The measurements disagree too: monoclinic ZrO2 has 3.45 J/m² by its heat of solution (Radha et al., 2009), and 1.93 by that of adsorbing water (Drazin and Castro, 2015). r²SCAN+rVV10's shifts of the outer atoms, against 18 from diffraction on TiO2, Al2O3, MgO and ZnO: 64% off on average (our mark is 40%), and 12 are too large in size; 16 of 18 have the right sign. This missed our marks. A search with twice the effort, from another seed, found a lower form, by over 0.02 J/m², in 0 of 40 bare films that keep their phase. The largest gain was 0.00 J/m², or 0% of their mean surface energy. The records give the forms so found, but a film with no such start may have missed as much."], "members": [{"member": "HfO2", "note": "Its cut leaves two unlike faces.", "r²SCAN+rVV10": 1037.3, "r²SCAN": 938.6, "PBEsol": 879.0, "LDA": 970.4, "one-shot HSE06": 880.7, "HSE06": 878.1}, {"member": "ZrO2", "note": "Its cut leaves two unlike faces.", "r²SCAN+rVV10": 951.3, "r²SCAN": 858.4, "PBEsol": 811.8, "LDA": 905.2, "one-shot HSE06": 818.6, "HSE06": 818.1}, {"member": "Hf0.5Zr0.5O2", "note": "Its cut leaves two unlike faces.", "r²SCAN+rVV10": 994.2, "r²SCAN": 897.2, "PBEsol": 843.8, "LDA": 937.4, "one-shot HSE06": 844.7, "HSE06": 843.2}], "agreement": {"margin": 3.0, "all methods": {"on_each_member's_sign": {"agree": 3, "disagree": 0}, "on_each_pair's_order": {"agree": 3, "disagree": 0}}, "r²SCAN against r²SCAN+rVV10": {"on_each_member's_sign": {"agree": 3, "disagree": 0}, "on_each_pair's_order": {"agree": 3, "disagree": 0}, "mean_difference": -96.2, "mean_absolute_difference_as_percent_of_the_mean_size": 9.7, "mean_absolute_difference_in_changes_between_members_as_percent_of_their_mean_size": 6.7}, "PBEsol against r²SCAN+rVV10": {"on_each_member's_sign": {"agree": 3, "disagree": 0}, "on_each_pair's_order": {"agree": 3, "disagree": 0}, "mean_difference": -149.0, "mean_absolute_difference_as_percent_of_the_mean_size": 15.0, "mean_absolute_difference_in_changes_between_members_as_percent_of_their_mean_size": 21.9}, "LDA against r²SCAN+rVV10": {"on_each_member's_sign": {"agree": 3, "disagree": 0}, "on_each_pair's_order": {"agree": 3, "disagree": 0}, "mean_difference": -56.6, "mean_absolute_difference_as_percent_of_the_mean_size": 5.7, "mean_absolute_difference_in_changes_between_members_as_percent_of_their_mean_size": 24.2}, "one-shot HSE06 against r²SCAN+rVV10": {"on_each_member's_sign": {"agree": 3, "disagree": 0}, "on_each_pair's_order": {"agree": 3, "disagree": 0}, "mean_difference": -146.0, "mean_absolute_difference_as_percent_of_the_mean_size": 14.7, "mean_absolute_difference_in_changes_between_members_as_percent_of_their_mean_size": 27.8}, "HSE06 against r²SCAN+rVV10": {"on_each_member's_sign": {"agree": 3, "disagree": 0}, "on_each_pair's_order": {"agree": 3, "disagree": 0}, "mean_difference": -148.0, "mean_absolute_difference_as_percent_of_the_mean_size": 14.9, "mean_absolute_difference_in_changes_between_members_as_percent_of_their_mean_size": 30.2}}}, {"quantity": "the film's gap, in eV", "methods_and_checks": ["Single points, in VASP unless another code is named, on r²SCAN+rVV10 structures that the learned potential PET-MAD searched, at 0 K with static nuclei. One-shot HSE06 is HSE06's energy and levels on r²SCAN+rVV10's orbitals, without self-consistency. The crystals' ionisation energies in HSE06, one-shot or self-consistent, against 9 from photoemission on oxides and GaN: 7% off on average (our mark is 10%), and 3 are too large in size; the changes between them are 71% off (mark 50%), and 24 of 27 go the right way. This missed our marks. A search with twice the effort, from another seed, found a lower form, by over 0.02 J/m², in 0 of 40 bare films that keep their phase. The largest gain was 0.00 J/m², or 0% of their mean surface energy. The records give the forms so found, but a film with no such start may have missed as much. One-shot gaps are wider than self-consistent ones by 10% in TiO2, 32% in CeO2, and within 5% of them in our other compounds that had both."], "members": [{"member": "HfO2", "note": "Its cut leaves two unlike faces.", "r²SCAN+rVV10": 3.66, "one-shot HSE06": 4.66, "HSE06": 4.53}, {"member": "ZrO2", "note": "Its cut leaves two unlike faces.", "r²SCAN+rVV10": 3.54, "one-shot HSE06": 4.75, "HSE06": 4.62}, {"member": "Hf0.5Zr0.5O2", "note": "Its cut leaves two unlike faces.", "r²SCAN+rVV10": 3.69, "one-shot HSE06": 4.9, "HSE06": 4.77}], "agreement": {"margin": 0.05, "all methods": {"on_each_member's_sign": {"agree": 3, "disagree": 0}, "on_each_pair's_order": {"agree": 1, "disagree": 1, "too_close_to_tell": 1}}, "one-shot HSE06 against r²SCAN+rVV10": {"on_each_member's_sign": {"agree": 3, "disagree": 0}, "on_each_pair's_order": {"agree": 1, "disagree": 1, "too_close_to_tell": 1}, "mean_difference": 1.14, "mean_absolute_difference_as_percent_of_the_mean_size": 31.4, "mean_absolute_difference_in_changes_between_members_as_percent_of_their_mean_size": 140.0}, "HSE06 against r²SCAN+rVV10": {"on_each_member's_sign": {"agree": 3, "disagree": 0}, "on_each_pair's_order": {"agree": 1, "disagree": 1, "too_close_to_tell": 1}, "mean_difference": 1.01, "mean_absolute_difference_as_percent_of_the_mean_size": 27.8, "mean_absolute_difference_in_changes_between_members_as_percent_of_their_mean_size": 140.0}}}, {"quantity": "the crystal's ionisation energy through the film's faces, as their mean, in eV", "methods_and_checks": ["Single points, in VASP unless another code is named, on r²SCAN+rVV10 structures that the learned potential PET-MAD searched, at 0 K with static nuclei. One-shot HSE06 is HSE06's energy and levels on r²SCAN+rVV10's orbitals, without self-consistency. The crystals' ionisation energies in HSE06, one-shot or self-consistent, against 9 from photoemission on oxides and GaN: 7% off on average (our mark is 10%), and 3 are too large in size; the changes between them are 71% off (mark 50%), and 24 of 27 go the right way. This missed our marks. A search with twice the effort, from another seed, found a lower form, by over 0.02 J/m², in 0 of 40 bare films that keep their phase. The largest gain was 0.00 J/m², or 0% of their mean surface energy. The records give the forms so found, but a film with no such start may have missed as much. One-shot gaps are wider than self-consistent ones by 10% in TiO2, 32% in CeO2, and within 5% of them in our other compounds that had both."], "members": [{"member": "HfO2", "note": "Its cut leaves two unlike faces.", "r²SCAN+rVV10": 6.3, "one-shot HSE06": 7.05, "HSE06": 6.98}, {"member": "ZrO2", "note": "Its cut leaves two unlike faces.", "r²SCAN+rVV10": 6.17, "one-shot HSE06": 6.91, "HSE06": 6.85}, {"member": "Hf0.5Zr0.5O2", "note": "Its cut leaves two unlike faces.", "r²SCAN+rVV10": 6.29, "one-shot HSE06": 7.05, "HSE06": 6.98}], "agreement": {"margin": 0.05, "all methods": {"on_each_member's_sign": {"agree": 3, "disagree": 0}, "on_each_pair's_order": {"agree": 2, "disagree": 0, "too_close_to_tell": 1}}, "one-shot HSE06 against r²SCAN+rVV10": {"on_each_member's_sign": {"agree": 3, "disagree": 0}, "on_each_pair's_order": {"agree": 2, "disagree": 0, "too_close_to_tell": 1}, "mean_difference": 0.75, "mean_absolute_difference_as_percent_of_the_mean_size": 12.0, "mean_absolute_difference_in_changes_between_members_as_percent_of_their_mean_size": 15.4}, "HSE06 against r²SCAN+rVV10": {"on_each_member's_sign": {"agree": 3, "disagree": 0}, "on_each_pair's_order": {"agree": 2, "disagree": 0, "too_close_to_tell": 1}, "mean_difference": 0.683, "mean_absolute_difference_as_percent_of_the_mean_size": 10.9, "mean_absolute_difference_in_changes_between_members_as_percent_of_their_mean_size": 7.7}}}, {"quantity": "the mean surface stress, in N/m", "methods_and_checks": ["Single points, in VASP unless another code is named, on r²SCAN+rVV10 structures that the learned potential PET-MAD searched, at 0 K with static nuclei. One-shot HSE06 is HSE06's energy and levels on r²SCAN+rVV10's orbitals, without self-consistency. It hasn't been checked against measurements. A search with twice the effort, from another seed, found a lower form, by over 0.02 J/m², in 0 of 40 bare films that keep their phase. The largest gain was 0.00 J/m², or 0% of their mean surface energy. The records give the forms so found, but a film with no such start may have missed as much."], "members": [{"member": "HfO2", "note": "Its cut leaves two unlike faces.", "r²SCAN+rVV10": 0.96}, {"member": "ZrO2", "note": "Its cut leaves two unlike faces.", "r²SCAN+rVV10": 0.85}, {"member": "Hf0.5Zr0.5O2", "note": "Its cut leaves two unlike faces.", "r²SCAN+rVV10": 0.17}]}, {"quantity": "the polar shift in the film's middle, as a percentage of the crystal's", "methods_and_checks": ["Single points, in VASP unless another code is named, on r²SCAN+rVV10 structures that the learned potential PET-MAD searched, at 0 K with static nuclei. One-shot HSE06 is HSE06's energy and levels on r²SCAN+rVV10's orbitals, without self-consistency. It hasn't been checked against measurements. A search with twice the effort, from another seed, found a lower form, by over 0.02 J/m², in 0 of 40 bare films that keep their phase. The largest gain was 0.00 J/m², or 0% of their mean surface energy. The records give the forms so found, but a film with no such start may have missed as much."], "members": [{"member": "HfO2", "note": "Its cut leaves two unlike faces.", "r²SCAN+rVV10": 94.0}, {"member": "ZrO2", "note": "Its cut leaves two unlike faces.", "r²SCAN+rVV10": 93.0}, {"member": "Hf0.5Zr0.5O2", "note": "Its cut leaves two unlike faces.", "r²SCAN+rVV10": 91.0}]}]}